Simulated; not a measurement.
{"title": "On NiCl₂(10-14), one Ni atom takes 1 PEt₃", "sort": "ligand addition", "process": "A model of a step in thermal atomic layer etching. Materials and reagents are varied systematically, so this pair needn't be a known or workable etch.", "surface": "NiCl₂(10-14). The reacting atom is one of the top Ni atoms, chosen for its low coordination. It starts with 5 Cl as neighbours, of which no Cl is terminal.", "notation": "Each energy is that of its equation's right side less the left, so it's negative where energy is released. What isn't in square brackets is a gas. PEt₃ is triethylphosphine.", "series": [{"series": "On chlorides, heavier halides and chlorinated surfaces, a metal atom takes 1 PEt₃", "what_changes": "the surface", "here": "NiCl₂(10-14)"}, {"series": "On the (10-14) face of a dichloride of the CdCl₂ type, a metal atom takes 1 PEt₃", "what_changes": "the compound", "here": "NiCl₂"}, {"series": "On NiCl₂(10-14), one Ni atom takes 1 of a neutral base", "what_changes": "the ligand", "here": "PEt₃"}, {"series": "On NiCl₂(10-14), one Ni atom takes one PEt₃ after another", "what_changes": "their number", "here": 1}], "method": {"slab": "The slab was cut from the crystal, at r²SCAN+rVV10's lattice, as a stoichiometric and nonpolar one whose ending the learned potential PET-MAD chose. Both its sides were relaxed in r²SCAN+rVV10 before its lowest atoms were held. Its ions start in high spin, all parallel. The searches for lower electronic states keep that order, and no Hubbard U is used. For this record DFT relaxed all but the 18 held atoms of the slab's 72 (Ni₂₄Cl₄₈), in a periodic cell of 12.48 by 12.48 Å at 112° (1.44 nm²) that is 27.5 Å high.", "dft": "Plane-wave PAW DFT in our DFT code, with a cutoff of 570 eV (around which the plane waves fade out), the Γ point alone, Gaussian smearing of 0.02 eV and a dipole correction. Each gas is one molecule in a box, at the same cutoff. Structures were converged on r²SCAN+rVV10's own forces, to 0.03 eV/Å unless a doubt says otherwise, by our optimiser, in which a learned potential only chooses the next point. Each energy is then a single point with a search for lower electronic states, magnetic ones included. The values in HSE06-D3(BJ), rev-vdW-DF2, RPBE and ωB97M-V are such single points on r²SCAN+rVV10's structures, and not those methods' own minima or saddles. RPBE has no dispersion term, so can put a state that dispersion binds, as it does a large adsorbed molecule, far too high.", "search": "Each changed surface was searched with the potential PET-MAD-S 1.6, learned from r²SCAN without spin, with D3(BJ) added, in 288 to 480 relaxations from random starts, short hot dynamics, ligands placed anew and hops of anions. That potential was shown Mg in place of Ni, and Zn for the reacting atom, and in a second search Ni itself there, for low spin. The lowest forms were then annealed and ranked again by a second learned potential, for further starts. Only forms in which every ligand is whole and bonded to the reacting atom, and no other metal atom has moved by over 1.6 Å, were counted. Those counts include a deeper search, from new starts and with more moves of anions, for the surface without its Ni atom and 2 Cl. The vacancy was also searched without the limit on moves, which gained 0.1 eV at most. Molecules' shapes and spins were searched with the learned potential OrbMol-v2. DFT relaxed the lowest one or few of each, and its own lowest is given. A lower form may exist.", "crystal": "The bulk crystal is NiCl₂ in the space group R-3m, relaxed in r²SCAN+rVV10, with a 7×7×7 mesh of k-points. It starts as a ferromagnet, and its largest moment in μB ends at 1.7 in HSE06-D3(BJ), 1.5 in RPBE, 1.4 in rev-vdW-DF2, 1.6 in r²SCAN+rVV10 and 1.7 in ωB97M-V."}, "known_errors": ["This sort of step hasn't been checked against measurements on surfaces.", "A search with twice the effort and another seed led DFT to a form of one of the changed surfaces over 0.1 eV lower in 11 of 46 repeated cases (by up to 1.33 eV). Those repeats were made without any deeper search. On halides, slabs with 1.5 to 2.1 times the atoms changed 12 cases' energies by 0.076 eV on average (2.1% of their mean size), and by at most 0.22. VASP, on the same structures and where it found the same total moments, changed 26 cases' energies by 0.035 eV on average (1.3% of their mean size), and by at most 0.18. A finer k-mesh changed 24 cases' energies by 0.007 eV on average (0.2% of their mean size), and by at most 0.08.", "With two or more ligands on the atom, one search alone can miss a far lower form. ", "Molecules and crystals passed our check of the changes between like cases, against measured or tabulated enthalpies, which include the vibrations that these energies lack. r²SCAN+rVV10's mean errors, with their shares of the enthalpies' mean size, were 0.17 eV (5%) for 19 sublimations of halides, 0.10 eV (9%) for 13 gaseous dimers and adducts, 0.31 eV (33%) for 9 gas reactions that each exchange two to four F for Cl (half of it from InF₃ alone) and 0.33 eV (35%) for 4 reactions that form gaseous acetylacetonates. In the first two groups its values mostly lie above the enthalpies. On r²SCAN+rVV10's structures the four shares were 4, 8, 50 and 52% in HSE06-D3(BJ); 11, 10, 39 and 46% in rev-vdW-DF2; 43, 42, 41 and 53% in RPBE; 4, 5, 35 and 24% in ωB97M-V.", "Energies are electronic ones, extrapolated to no smearing, with no zero-point, thermal or entropy terms and no spin–orbit coupling. They hold for this slab and coverage, and the slab's size wasn't varied for this case.", "These are differences between minima. No barrier was calculated, nor any decomposition of the ligands, and each gas is the one written molecule, though some would condense or form larger ones."], "doubts": ["Some of these results are doubtful; see the notes after them."], "values": [{"quantity": "energy to take up the last ligand", "definition": "[the starting surface] + PEt₃ → [the surface with 1 PEt₃ on its Ni atom]", "eV": {"r²SCAN+rVV10": -1.84, "HSE06-D3(BJ)": -1.8, "rev-vdW-DF2": -1.78, "RPBE": -0.65}, "agreement": "The 3 methods with dispersion agree on the sign, and span 0.06 eV, or 3% of r²SCAN+rVV10's value. RPBE, without dispersion, has the same sign as r²SCAN+rVV10."}, {"quantity": "energy for the atom to leave with its ligands", "definition": "[the surface with 1 PEt₃ on its Ni atom] → [the surface without its Ni atom and 2 Cl] + NiCl₂(PEt₃)", "eV": {"r²SCAN+rVV10": 3.43, "HSE06-D3(BJ)": 3.57, "rev-vdW-DF2": 2.48, "RPBE": 0.64}, "agreement": "The 3 methods with dispersion agree on the sign, and span 1.09 eV, or 32% of r²SCAN+rVV10's value. RPBE, without dispersion, has the same sign as r²SCAN+rVV10."}, {"quantity": "energy for the atom to leave as its plain halide", "definition": "[the starting surface] → [the surface without its Ni atom and 2 Cl] + NiCl₂", "eV": {"r²SCAN+rVV10": 3.42, "HSE06-D3(BJ)": 3.31, "rev-vdW-DF2": 2.75, "RPBE": 1.39, "ωB97M-V": 3.47}, "agreement": "The 4 methods with dispersion agree on the sign, and span 0.72 eV, or 21% of r²SCAN+rVV10's value. RPBE, without dispersion, has the same sign as r²SCAN+rVV10."}, {"quantity": "energy of the whole removal from this site", "definition": "[the starting surface] + PEt₃ → [the surface without its Ni atom and 2 Cl] + NiCl₂(PEt₃)", "eV": {"r²SCAN+rVV10": 1.58, "HSE06-D3(BJ)": 1.77, "rev-vdW-DF2": 0.7, "RPBE": -0.01, "ωB97M-V": 2.02}, "agreement": "The 4 methods with dispersion agree on the sign, and span 1.32 eV, or 84% of r²SCAN+rVV10's value."}, {"quantity": "energy of the whole removal from the bulk crystal", "definition": "[one Ni atom's share of the bulk crystal] + PEt₃ → NiCl₂(PEt₃)", "eV": {"r²SCAN+rVV10": 0.77, "HSE06-D3(BJ)": 1.02, "rev-vdW-DF2": -0.02, "RPBE": -0.52, "ωB97M-V": 1.17}, "agreement": "The 4 methods with dispersion lie on both sides of zero, and span 1.19 eV, or 155% of r²SCAN+rVV10's value. RPBE, without dispersion, has the opposite sign to r²SCAN+rVV10."}], "notes": ["For NiCl₂(PEt₃), a form whose total moment is 2 μB larger lies only 0.02 eV higher in r²SCAN+rVV10. The other methods didn't calculate it.", "In rev-vdW-DF2 a slab has next to no gap where r²SCAN+rVV10 gives it one, so those values are less sure."], "states": {"about": "All of these are r²SCAN+rVV10's, unless a key names another method. An atom's number is its place in the cell, and a bonded neighbour is any atom within about 1.3 times the sum of the covalent radii. Atoms' moments are Hirshfeld's. A slab's gap and edges are those of the whole thin slab at its k-points, surface states and underside included, so they aren't the material's own. Where a molecule has no bound empty level, its LUMO is a state of its box. The dipole is the whole cell's, and is positive where its positive end is on top. Numbers differ from state to state. Positions are those of the reacting atom, its ligands and their bonded neighbours, or of the atoms around a vacancy, with the vacuum along +z.", "each": [{"state": "the starting surface", "formula": "Ni₂₄Cl₄₈", "bonded_neighbours_Å": {"Ni23": "Cl61 2.30, Cl66 2.30, Cl48 2.32, Cl58 2.41, Cl57 2.41"}, "bonds_that_tie_it_to_the_surface_Å": {"Ni23": [2.3, 2.3, 2.32, 2.41, 2.41]}, "bader_charges_e": {"Ni23": 1.11}, "moments_muB": {"cell": 48.0, "Ni23": 1.62, "sizes on the other Ni": "1.59 to 1.62"}, "gap_eV": {"r²SCAN+rVV10": 1.77, "HSE06-D3(BJ)": 3.66}, "band_edges_from_the_vacuum_eV": {"r²SCAN+rVV10": {"highest_filled": -6.74, "lowest_empty": -4.97}, "HSE06-D3(BJ)": {"highest_filled": -7.54, "lowest_empty": -3.88}}, "dipole_e_Å": 0.0, "positions_Å": "Ni23 9.66 1.98 13.49; Cl48 9.74 2.10 11.17; Cl57 9.17 4.34 13.56; Cl58 12.03 2.41 13.56; Cl61 10.26 -0.20 13.86; Cl66 7.41 1.73 13.87"}, {"state": "the surface with 1 PEt₃ on its Ni atom", "formula": "Ni₂₄PC₆H₁₅Cl₄₈", "other_starts_relaxed_by_dft_lie_higher_by_eV": [0.1, 0.11, 0.11, 0.12, 0.17, 0.36], "bonded_neighbours_Å": {"Ni23": "P73 2.32, Cl66 2.37, Cl61 2.38, Cl57 2.47, Cl58 2.48, Cl48 2.54"}, "bonds_that_tie_it_to_the_surface_Å": {"Ni23": [2.37, 2.38, 2.47, 2.48, 2.54]}, "ligands'_bonds_to_metal_atoms_Å": ["PEt₃: P73–Ni23 2.32"], "rise_from_its_starting_place_Å": 0.33, "bader_charges_e": {"Ni23": 0.99, "P73": 1.7, "sum over the ligands": 0.29}, "moments_muB": {"cell": 48.0, "Ni23": 1.54, "sizes on the other Ni": "1.59 to 1.62"}, "gap_eV": {"r²SCAN+rVV10": 1.18, "HSE06-D3(BJ)": 2.97}, "band_edges_from_the_vacuum_eV": {"r²SCAN+rVV10": {"highest_filled": -5.21, "lowest_empty": -4.03}, "HSE06-D3(BJ)": {"highest_filled": -5.95, "lowest_empty": -2.97}}, "dipole_e_Å": 0.85, "positions_Å": "Ni23 9.68 2.04 13.81; Cl48 9.75 2.11 11.27; Cl57 9.12 4.43 13.54; Cl58 12.12 2.40 13.56; Cl61 10.31 -0.25 13.79; Cl66 7.33 1.73 13.74; P73 9.71 2.25 16.12; C74 11.23 2.99 16.82; C75 11.44 4.45 16.43; C76 8.34 3.29 16.77; C77 8.28 3.44 18.28; C78 9.57 0.66 17.03; C79 8.27 -0.09 16.77; H80 12.06 2.37 16.46; H81 11.20 2.87 17.91; H82 10.65 5.09 16.81; H83 12.39 4.81 16.83; H84 11.48 4.57 15.34; H85 8.44 4.26 16.28; H86 7.42 2.84 16.39; H87 8.14 2.48 18.78; H88 9.20 3.89 18.68; H89 7.45 4.09 18.57; H90 9.70 0.87 18.09; H91 10.42 0.06 16.71; H92 7.39 0.49 17.06; H93 8.25 -1.02 17.34; H94 8.16 -0.34 15.71"}, {"state": "PEt₃", "formula": "PC₆H₁₅", "other_starts_relaxed_by_dft_lie_higher_by_eV": [0.1], "bader_charges_e": {"P1": 1.51}}, {"state": "the surface without its Ni atom and 2 Cl", "formula": "Ni₂₃Cl₄₆", "other_starts_relaxed_by_dft_lie_higher_by_eV": [0.0, 1.11], "bonded_neighbours_Å": {"Cl47": "Ni19 2.32, Ni16 2.32", "Cl57": "Ni23 2.20, Ni19 2.41", "Cl56": "Ni22 2.20, Ni16 2.41", "Ni23": "Cl57 2.20, Cl59 2.24, Cl60 2.29, Cl58 2.30", "Ni22": "Cl56 2.20, Cl63 2.24, Cl54 2.29, Cl45 2.29", "Cl59": "Ni23 2.24, Ni17 2.34", "Ni21": "Cl52 2.36, Cl53 2.37, Cl55 2.38, Cl58 2.40, Cl33 2.40, Cl60 2.44", "Ni17": "Cl61 2.29, Cl33 2.32, Cl59 2.34, Cl48 2.39, Cl60 2.41"}, "moments_muB": {"cell": 46.0, "sizes on the other Ni": "1.59 to 1.64"}, "gap_eV": {"r²SCAN+rVV10": 1.41, "HSE06-D3(BJ)": 3.27}, "dipole_e_Å": 0.2, "positions_Å": "Ni17 15.47 -1.84 13.50; Ni21 15.00 0.59 11.11; Ni22 6.77 4.25 13.47; Ni23 12.85 0.17 13.47; Cl47 9.73 2.09 11.12; Cl56 8.97 4.28 13.61; Cl57 12.05 2.21 13.61; Cl59 13.18 -2.00 13.97"}, {"state": "NiCl₂(PEt₃)", "formula": "NiPC₆H₁₅Cl₂", "other_starts_relaxed_by_dft_lie_higher_by_eV": [0.02, 0.09, 0.09], "bonded_neighbours_Å": {"Ni1": "P4 2.06, Cl2 2.07, Cl3 2.08"}, "bader_charges_e": {"Ni1": 0.57, "Cl2": -0.58, "Cl3": -0.58, "P4": 1.94}, "homo_lumo_gap_eV": {"r²SCAN+rVV10": 1.51, "HSE06-D3(BJ)": 3.56}, "positions_Å": "Ni1 6.89 9.96 8.76; Cl2 6.23 8.34 9.87; Cl3 6.96 11.76 7.71; P4 8.94 9.73 8.83; C5 9.54 8.16 9.54; C6 9.25 6.94 8.67; C7 9.73 9.87 7.19; C8 11.24 9.67 7.19; C9 9.68 11.04 9.87; C10 9.03 11.14 11.25; H11 9.06 8.05 10.52; H12 10.61 8.28 9.71; H13 9.59 6.03 9.17; H14 8.18 6.84 8.50; H15 9.76 7.00 7.71; H16 9.23 9.14 6.54; H17 9.45 10.85 6.82; H18 11.75 10.41 7.81; H19 11.62 9.78 6.17; H20 11.53 8.68 7.54; H21 10.75 10.84 9.95; H22 9.55 11.97 9.31; H23 7.97 11.37 11.16; H24 9.13 10.21 11.81; H25 9.51 11.93 11.83"}, {"state": "NiCl₂", "formula": "NiCl₂", "bonded_neighbours_Å": {"Ni1": "Cl3 2.04, Cl2 2.04"}, "bader_charges_e": {"Ni1": 0.99, "Cl3": -0.49}, "moments_muB": {"molecule": 2.0, "Ni1": 1.55, "Cl2": 0.22, "Cl3": 0.22}}]}, "notes_on_the_results": {"doubts": ["The single point of NiCl₂(PEt₃) has a force of 0.18 eV/Å, where the run that made its structure had 0.00."]}, "run_times": ["r²SCAN+rVV10 relaxation in our DFT code, with the learned potential PET-MAD choosing the steps, 16 runs (69 to 94 atoms): 149 to 1,293 s each on 16 vCPUs (AMD EPYC, Intel Xeon).", "r²SCAN+rVV10 single point in our DFT code, with a search for lower electronic states, 16 runs (69 to 94 atoms): 85 to 490 s each on 16 vCPUs (AMD EPYC, Intel Xeon).", "search for low forms with the learned potential PET-MAD and D3(BJ), 4 runs (69 to 94 atoms): 716 to 1,272 s each on 16 vCPUs (AMD EPYC, Intel Xeon).", "search for low forms with the learned potential PET-MAD and D3(BJ), 3 runs (69 to 72 atoms): 618 to 865 s each on 32 vCPUs (AMD EPYC, Intel Xeon).", "rev-vdW-DF2 single point in our DFT code, with a search for lower electronic states, 4 runs (69 to 94 atoms): 76 to 119 s each on 16 vCPUs (AMD EPYC).", "RPBE single point in our DFT code, with a search for lower electronic states, 4 runs (69 to 94 atoms): 42 to 125 s each on 16 vCPUs (AMD EPYC, Intel Xeon).", "HSE06-D3(BJ) single point in our DFT code, with a search for lower electronic states, 3 runs (69 to 72 atoms): 21 to 25 s each on one H200.", "ωB97M-V single point in our DFT code, with a search for lower electronic states, 3 runs (69 to 72 atoms): 49 to 63 s each on one H200.", "anneals by molecular dynamics, and relaxations with a learned potential, and not DFT, 3 runs (69 to 94 atoms): 103 to 127 s each on one shared H100.", "HSE06-D3(BJ) single point in our DFT code, with a search for lower electronic states (94 atoms): 1,288 s on 16 vCPUs (Intel Xeon).", "search for a molecule's low forms with the learned potential OrbMol-v2, 3 runs (3 to 25 atoms): 17 to 105 s each on 8 vCPUs (AMD EPYC, Intel Xeon).", "r²SCAN+rVV10 relaxation of a molecule in our DFT code, with the learned potential OrbMol-v2 choosing the steps, 7 runs (3 to 25 atoms): 30 to 648 s each on 16 vCPUs (AMD EPYC, Intel Xeon).", "r²SCAN+rVV10 single point of a molecule in our DFT code, with a search for lower electronic states, 3 runs (3 to 22 atoms): 62 to 88 s each on 8 vCPUs (AMD EPYC).", "rev-vdW-DF2 single point of a molecule in our DFT code, with a search for lower electronic states, 2 runs (3 to 22 atoms): 40 to 54 s each on 8 vCPUs (AMD EPYC).", "RPBE single point of a molecule in our DFT code, with a search for lower electronic states, 2 runs (3 to 22 atoms): 18 to 25 s each on 8 vCPUs (AMD EPYC).", "HSE06-D3(BJ) single point of a molecule in our DFT code, with a search for lower electronic states, 2 runs (3 to 22 atoms): 13 to 15 s each on one H200.", "ωB97M-V single point of a molecule in our DFT code, with a search for lower electronic states, 2 runs (3 to 22 atoms): 21 to 22 s each on one H200.", "r²SCAN+rVV10 single point of a molecule in our DFT code, with a search for lower electronic states, 4 runs (25 atoms): 151 to 447 s each on 16 vCPUs (AMD EPYC, Intel Xeon).", "rev-vdW-DF2 single point of a molecule in our DFT code, with a search for lower electronic states (25 atoms): 50 s on 16 vCPUs (AMD EPYC).", "RPBE single point of a molecule in our DFT code, with a search for lower electronic states (25 atoms): 41 s on 16 vCPUs (Intel Xeon).", "HSE06-D3(BJ) single point of a molecule in our DFT code, with a search for lower electronic states (25 atoms): 520 s on 16 vCPUs (AMD EPYC 9755).", "a run of our DFT code that needed more memory (25 atoms): 578 s on 16 vCPUs (Intel Xeon).", "ωB97M-V single point of a molecule in our DFT code, with a search for lower electronic states (25 atoms): 926 s on 32 vCPUs (Intel Xeon).", "r²SCAN+rVV10 single point of the bulk crystal in our DFT code, with a search for lower electronic states (3 atoms): 4 s on 16 vCPUs (AMD EPYC).", "rev-vdW-DF2 single point of the bulk crystal in our DFT code, with a search for lower electronic states (3 atoms): 5 s on 16 vCPUs (AMD EPYC).", "RPBE single point of the bulk crystal in our DFT code, with a search for lower electronic states (3 atoms): 4 s on 16 vCPUs (AMD EPYC).", "HSE06-D3(BJ) single point of the bulk crystal in our DFT code, with a search for lower electronic states (3 atoms): 46 s on 16 vCPUs (AMD EPYC).", "ωB97M-V single point of the bulk crystal in our DFT code, with a search for lower electronic states (3 atoms): 14 s on one H200."]}